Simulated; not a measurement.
{"formula": "SnP2O6F2", "space_group": "P-3", "property": "effective masses", "method": {"name": "r²SCAN+rVV10 without spin–orbit coupling or phonons, as the bare bands' conductivity masses, averaged over each edge's carriers at 300 K", "program": "The DFT code and BoltzTraP2 26.3.1", "known_error": "We have no test on bands as narrow as its holes', whose masses depend strongly on the functional, and whose real carriers often hop as small polarons, while in our tests the electrons' masses of 12 semiconductors were 8% off HSE06's."}, "notes": ["A carrier's mass is the harmonic mean over directions.", "The distance to the next band is the least at one k-point, among the states within 0.1 eV of the edge.", "Values are capped at 50 mₑ. A heavier mass is only rough, and the interpolation's noise can make it far too light.", "The remaining notes are on the crystal's structure and ground state.", "The gap in r²SCAN+rVV10 is typically 20 to 30% too narrow, by our tests."], "caution": "The crystal's structure or ground state is in some doubt; see the notes after the results.", "structure": {"cell": {"a": 5.005, "c": 6.66}, "sites": [["Sn", "1a", 0, 0, 0], ["P", "2d", "1/3", "2/3", 0.2386], ["O", "6g", 0.0645, 0.356, 0.1785], ["F", "2d", "1/3", "2/3", 0.4699]], "relaxed_in": "r²SCAN+rVV10", "starting_structure": "a calculated one from the Open Quantum Materials Database"}, "values": {"electron_mass_mₑ": 0.75, "electron_masses_by_direction_mₑ": {"in the ab plane": 0.72, "along c": 0.83}, "electron_density_of_states_mass_mₑ": 0.73, "effective_density_of_conduction_states_at_300_K_per_cm3": 1.6e+19, "conduction_bottom_at": "Γ", "distance_to_the_next_conduction_band_eV": 3.27, "hole_mass_mₑ": 4.9, "hole_masses_by_direction_mₑ": {"in the ab plane": 3.4, "along c": "over 50"}, "hole_density_of_states_mass_mₑ": 13, "effective_density_of_valence_states_at_300_K_per_cm3": 1.2e+21, "valence_top_at": "L", "distance_to_the_next_valence_band_eV": 0.02}, "ground_state": {"method": "r²SCAN+rVV10", "program": "dft", "energy_above_hull_meV_per_atom": 0, "magnetic_order": "none"}, "notes_on_the_results": {"notes": ["Holes, whose edge lies at L: 3.35 mₑ in the ab plane and 82 along c, with a harmonic mean of 4.93. Their density-of-states mass, with all bands and valleys, is 12.9 mₑ. At the edge's own wavevector, the next band lies 0.28 eV lower. Among the states within 0.1 eV of the edge, that vertical distance falls to about 0.02 eV.", "The remaining notes are on the crystal's structure and ground state.", "The crystal's relaxation moved far from the starting structure."]}, "run_times": {"this_property": ["r²SCAN+rVV10 single point with band energies (11 atoms, 81 k-points, bands at 68 k-points): 8 s on 4 vCPUs (AMD EPYC).", "r²SCAN+rVV10 single point with band energies, 4 runs (11 atoms, 81 k-points): from 4 s to 8 s (both of those: bands at 320 k-points) on 16 vCPUs (AMD EPYC), summing to 26 s.", "BoltzTraP2, band interpolation and Boltzmann transport (11 atoms, 5 bands, 466 irreducible k-points): 9 s on 4 vCPUs (AMD EPYC).", "Together these used 8.1 vCPU-minutes."]}}